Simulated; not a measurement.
{"series": "The resistance of the Σ3 (44-5)/(-2-27)[1-10] asymmetric tilt boundary in cubic conductors", "what_changes": "the conductor, and with it any crystal structure and the boundary's lowest form, such as which element lies on its plane", "about": "These values are gathered from the members' own records, and the series may have further members that aren't given here. A pair of members is compared in the methods that have both. The methods disagree on it if two put it in opposite orders, each by more than any stated margin, and it's otherwise too close to tell if one is within that margin. Signs are counted likewise. A percentage is null where the mean size is within the margin. Agreement between methods doesn't show that they're right.", "quantities": [{"quantity": "the specific resistance at 300 K, in fΩ m²", "methods_and_checks": [{"for": ["Cu (fcc)", "Al (fcc)", "Mo (bcc)", "Rh (fcc)"], "about": "Landauer transmission from plane-wave DFT, in r²SCAN, PBEsol and LAK (the meta-GGA of Lebeda, Aschebrock and Kümmel), across one flat, ordered boundary that r²SCAN relaxed from potentials' proposals. The resistance leaves out the perfect crystals' ballistic one. This method missed its lab check. As a share of what measured polycrystals show for each boundary crossed, which is itself uncertain by up to twofold, the median resistance of clean coincidence boundaries was about 90% in Al, 20% in Cu and 20% in Ni. Against less certain measurements it was about 50% in Au and 80% in Mo. Aluminium's coherent twin resisted 9 times as much as in its one measurement, in each of two programs. Earlier studies by this method missed too, as real boundaries in bulk metals resisted more than the calculated ones."}, {"for": ["CoAl (CsCl type)"], "about": "The resistance leaves out the perfect crystals' ballistic one. We found no usable measurement of the resistance of a boundary or fault in such a compound. On elemental metals' clean boundaries this method missed its lab check, as in earlier studies, since real polycrystals resisted up to several times as much."}, {"for": ["Ir (fcc)", "W (bcc)"], "about": "Landauer transmission from plane-wave DFT, in r²SCAN, PBEsol, LAK (the meta-GGA of Lebeda, Aschebrock and Kümmel) and PBEsol+SOC (with spin–orbit coupling), across one flat, ordered boundary that r²SCAN relaxed from potentials' proposals. The resistance leaves out the perfect crystals' ballistic one. This method missed its lab check. As a share of what measured polycrystals show for each boundary crossed, which is itself uncertain by up to twofold, the median resistance of clean coincidence boundaries was about 90% in Al, 20% in Cu and 20% in Ni. Against less certain measurements it was about 50% in Au and 80% in Mo. Aluminium's coherent twin resisted 9 times as much as in its one measurement, in each of two programs. Earlier studies by this method missed too, as real boundaries in bulk metals resisted more than the calculated ones."}, {"for": ["IrAl (CsCl type)"], "about": "Landauer transmission from plane-wave DFT, in r²SCAN, PBEsol, LAK (the meta-GGA of Lebeda, Aschebrock and Kümmel) and PBEsol+SOC (with spin–orbit coupling), across one flat, ordered boundary that r²SCAN relaxed from potentials' proposals. The resistance leaves out the perfect crystals' ballistic one. We found no usable measurement of the resistance of a boundary or fault in such a compound. On elemental metals' clean boundaries this method missed its lab check, as in earlier studies, since real polycrystals resisted up to several times as much."}, {"for": ["NiAl (CsCl type)", "RhAl (CsCl type)", "RuAl (CsCl type)"], "about": "Landauer transmission from plane-wave DFT, in r²SCAN, PBEsol and LAK (the meta-GGA of Lebeda, Aschebrock and Kümmel), across one flat, ordered boundary that r²SCAN relaxed from potentials' proposals. The resistance leaves out the perfect crystals' ballistic one. We found no usable measurement of the resistance of a boundary or fault in such a compound. On elemental metals' clean boundaries this method missed its lab check, as in earlier studies, since real polycrystals resisted up to several times as much."}], "members": [{"member": "Cu (fcc)", "r²SCAN": 0.12, "PBEsol": 0.121, "LAK": 0.123}, {"member": "Al (fcc)", "r²SCAN": 0.254, "PBEsol": 0.231, "LAK": 0.259}, {"member": "CoAl (CsCl type)"}, {"member": "Ir (fcc)", "r²SCAN": 0.56, "PBEsol": 0.549, "LAK": 0.585, "PBEsol+SOC": 0.595}, {"member": "IrAl (CsCl type)", "note": "In r²SCAN, PBEsol, LAK and PBEsol+SOC: a crystal's potential in the slab strays from its bulk's by over 0.15 eV somewhere, so the slab may be too short. In the transmission's longer slab r²SCAN leaves a force of 0.21 eV/Å on a relaxed atom.", "r²SCAN": 10.4, "PBEsol": 9.13, "LAK": 12.9, "PBEsol+SOC": 10.2}, {"member": "Mo (bcc)", "note": "In the transmission's longer slab r²SCAN leaves a force of 0.15 eV/Å on a relaxed atom.", "r²SCAN": 0.697, "PBEsol": 0.682, "LAK": 0.719}, {"member": "NiAl (CsCl type)", "r²SCAN": 0.431, "PBEsol": 0.413, "LAK": 0.455}, {"member": "Rh (fcc)", "r²SCAN": 0.414, "PBEsol": 0.427, "LAK": 0.398}, {"member": "RhAl (CsCl type)", "note": "In r²SCAN, PBEsol and LAK: a crystal's potential in the slab strays from its bulk's by over 0.15 eV somewhere, so the slab may be too short.", "r²SCAN": 4.25, "PBEsol": 4.1, "LAK": 4.5}, {"member": "RuAl (CsCl type)", "r²SCAN": 1.57, "PBEsol": 1.49, "LAK": 1.66}, {"member": "W (bcc)", "note": "In the transmission's longer slab r²SCAN leaves a force of 0.15 eV/Å on a relaxed atom.", "r²SCAN": 1.14, "PBEsol": 1.07, "LAK": 1.35, "PBEsol+SOC": 1.27}]}]}